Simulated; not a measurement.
{"formula": "K3IBr2", "space_group": "P-3m1", "property": "electric field gradients and quadrupole couplings", "method": {"name": "r²SCAN+rVV10", "program": "dft", "known_error": "In our tests on 74 crystals, 83 quadrupole couplings of various elements lay typically 10% from the measured ones, and within 25% four times in five, though small ones can be far off."}, "notes": ["The gradients are for atoms at rest. Vzz is the tensor's principal value of largest size. A coupling is the size of eQVzz/h, for the isotope's tabulated quadrupole moment Q (Stone, IAEA, INDC(NDS)-0833, 2021). A site's number counts its element's sites in the structure's order.", "Spin–orbit coupling is left out, which can move the gradients at and beside I. In our tests it moved some heavy elements' by next to nothing, and Bi's in Bi₂Se₃ by over half.", "The remaining notes are on the crystal's structure and ground state.", "The gap of a halide in r²SCAN+rVV10 is typically 25 to 35% too narrow, by our tests.", "With spin–orbit coupling a gap in r²SCAN+rVV10 is usually too narrow, so it needn't be nearer the real one than the gap without."], "structure": {"cell": {"a": 4.732, "c": 11.6}, "sites": [["K", "1a", 0, 0, 0], ["K", "2d", "1/3", "2/3", 0.3168], ["I", "1b", 0, 0, 0.5], ["Br", "2d", "1/3", "2/3", 0.8417]], "relaxed_in": "r²SCAN+rVV10", "starting_structure": "a calculated one from the Open Quantum Materials Database"}, "values": {"sites": {"K1": {"Vzz_1e21_V_per_m2": 0.33, "asymmetry": 0.0, "isotope": "39K", "quadrupole_coupling_size_MHz": 0.476, "highest_NQR_line_MHz": 0.238}, "K2": {"Vzz_1e21_V_per_m2": -0.097, "asymmetry": 0.0, "isotope": "39K", "quadrupole_coupling_size_MHz": 0.141, "highest_NQR_line_MHz": 0.071}, "I": {"Vzz_1e21_V_per_m2": 4.19, "asymmetry": 0.0, "isotope": "127I", "quadrupole_coupling_size_MHz": 69.8, "highest_NQR_line_MHz": 20.9}, "Br": {"Vzz_1e21_V_per_m2": -1.13, "asymmetry": 0.0, "Vzz_axis": "along c", "isotope": "79Br", "quadrupole_coupling_size_MHz": 8.44, "highest_NQR_line_MHz": 4.22}}}, "ground_state": {"method": "r²SCAN+rVV10", "program": "dft", "energy_above_hull_meV_per_atom": 5, "magnetic_order": "none"}, "notes_on_the_results": {"notes": ["By Löwdin's projections, Br's p orbital along the axis of Vzz holds 1.93 electrons, and the two across it 1.93 each on average. These counts move charge from anions to cations, so they compare only between sites with like neighbours, and to about 0.03 electron. In our tests an imbalance of under 0.2 electron followed the gradient poorly."]}, "run_times": {"this_property": ["r²SCAN+rVV10 single point with electric field gradients (6 atoms, 243 k-points): 18 s on 4 vCPUs (Intel Xeon).", "r²SCAN+rVV10 single point (6 atoms, 243 k-points): 20 s on 4 vCPUs (Intel Xeon).", "Together these used 2.5 vCPU-minutes."]}}